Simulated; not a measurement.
{"formula": "Rb2Sc2UTe6", "space_group": "C2/m", "property": "orbital make-up of the electronic states", "method": {"name": "r²SCAN+rVV10, with Löwdin's projections of the states", "program": "our DFT code", "known_error": "In our tests on 61 crystals, our DFT code and VASP agreed within 0.05 eV on a centre and 1 point on a share nine times in ten, but another choice of orbitals often changes a share by 10 to 60% of itself, and typically moves a centre by 0.1 eV, or by 0.3 for an early metal's d and 0.7 for a metal's p."}, "notes": ["Our DFT code projects the states on free atoms' orbitals, made orthogonal by Löwdin's method, and our own script averages over energy, so counts and shares are approximate.", "A shell's centre is the mean energy of the middle 80% of its filled states, over all its element's atoms, and its marks are the means around their 10% and 90% points. Its count includes its share of the bonds, so a formally empty shell has one too.", "Energies are from the valence-band top, and states are counted down to −12 eV, or −17 for Rb 4p, Sc 3d, U 6d, Te 5s and Te 5p. A shell may have gaps between its marks, so its centre is a mean and needn't be a level. Weight in a distant band can pull a mark far out, and the centre too.", "In reality the 5f states of U are much changed by spin–orbit coupling and by correlation, which are left out, so their figures are only a rough guide.", "The shares of the highest filled and the lowest empty state are means over any states that are degenerate with them. Those within 0.3 eV can differ, since a flatter band nearby can outweigh that state.", "The rest of the states lies in shells that aren't named, such as most elements' outer s, or in no orbital, as between the atoms. Most metals' empty p shells aren't projected on, so their neighbours' counts and shares take in part of that weight.", "The d shells of Sc and U are wide enough to take in part of the neighbours' states, so their weight in the filled states can be too high.", "These states are calculated without spin–orbit coupling, which would split Rb 4p and Te 5p.", "The remaining notes are on the crystal's structure and ground state.", "A partly filled 5f shell has several states in r²SCAN, and a calculation can end in one that is up to 0.1 eV per atom above the lowest, with another gap and another ranking of the magnetic orders.", "The ground state's moments on uranium are the spins alone, without the orbital moments that spin–orbit coupling brings. The real moments on uranium, and their order, may be quite different, or they may vanish.", "Spin–orbit coupling, which is left out, splits the 5f bands of uranium, and may change the band gap markedly.", "With moments on an open 5f shell, the gap in r²SCAN+rVV10 was typically one to two thirds of HSE06's in our tests, both without spin–orbit coupling, which may narrow them.", "r²SCAN+rVV10 can choose the wrong magnetic order, or give one to a crystal that really has none."], "structure": {"cell": {"a": 7.44, "b": 12.834, "c": 8.924, "beta": 105.44}, "sites": [["Rb", "4g", 0, 0.1631, 0], ["Sc", "4h", 0, 0.3328, 0.5], ["U", "2c", 0, 0, 0.5], ["Te", "4i", 0.2853, 0, 0.3057], ["Te", "8j", 0.2373, 0.1707, 0.6947]], "relaxed_in": "r²SCAN+rVV10", "starting_structure": "a calculated one from the Alexandria database"}, "values": {"filled_shells": {"Rb 4p": {"electrons_per_atom": 6.0, "centre_eV": -11.64, "lower_mark_eV": -11.8, "upper_mark_eV": -11.2}, "Sc 3d": {"electrons_per_atom": 1.6, "centre_eV": null, "lower_mark_eV": null, "upper_mark_eV": -1.3}, "U 6d": {"electrons_per_atom": 2.4, "centre_eV": null, "lower_mark_eV": null, "upper_mark_eV": -1.6}, "U 5f": {"electrons_per_atom": 2.9, "centre_eV": -0.69, "lower_mark_eV": -1.8, "upper_mark_eV": -0.3}, "Te 5s": {"electrons_per_atom": 1.7, "centre_eV": -10.49, "lower_mark_eV": -11.2, "upper_mark_eV": -9.6}, "Te 5p": {"electrons_per_atom": 4.7, "centre_eV": -2.1, "lower_mark_eV": -3.3, "upper_mark_eV": -1.0}}, "shares_within_0.3_eV_of_the_valence_band_top_percent": {"U 5f": 67, "Te 5p": 28, "Sc 3d": 4, "U 6d": 1, "the rest": 1}, "shares_within_0.3_eV_of_the_conduction_band_bottom_percent": {"U 5f": 72, "Te 5p": 16, "Sc 3d": 8, "the rest": 3}, "shares_of_the_highest_filled_state_percent": {"Te 5p": 55, "U 5f": 43, "Sc 3d": 1, "the rest": 1}, "shares_of_the_lowest_empty_state_percent": {"U 5f": 76, "Sc 3d": 13, "Te 5p": 8, "Te 5s": 1, "the rest": 2}}, "ground_state": {"method": "r²SCAN+rVV10", "program": "our DFT code", "energy_above_hull_meV_per_atom": 18, "magnetic_order": "antiferromagnetic"}, "notes_on_the_results": {"notes": ["Part of Sc 3d lies far down, among the s bands, which pull its lower mark down to −6.4 eV, and can pull its centre too, which comes out at −2.12 eV, so neither is given as a value.", "Part of U 6d lies far down, among the s bands, which pull its lower mark down to −10.5 eV, and can pull its centre too, which comes out at −3.45 eV, so neither is given as a value.", "The highest energy at which Rb 4p holds most of the states is −11.49 eV, and the next band begins 0.05 eV above that."]}, "run_times": {"this_property": ["Our DFT code, r²SCAN+rVV10 single point with density of states (22 atoms, 48 k-points, 240-point k-mesh for the density of states, spin-polarised): 20 min on 16 vCPUs (Intel Xeon)."]}}